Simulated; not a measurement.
{"formula": "Pt3TeO8", "space_group": "P6_3mc", "property": "refractive index and optical absorption", "method": {"name": "r²SCAN by independent particles, moved to HSE06's gap, without excitons, local fields, phonons or spin–orbit coupling", "program": "dft", "known_error": "In our tests on 54 crystals with direct gaps over 1.2 eV, it missed the refractive index measured below the gap by 3% on average, while Abbe numbers were about a quarter too high, and absorption near the edge was often only half the measured."}, "notes": ["The onsets share the error of HSE06's gap. We have no test on such crystals, and in our tests on nine compounds of Pd, Pt or Ir without moments, none an oxide, fluoride or chloride, HSE06 missed the measured gap by 0.3 eV on average, either way.", "Coordinates of k are in the reciprocal axes of the conventional cell."], "caution": "Some of these results are doubtful; see the notes after them.", "structure": {"cell": {"a": 6.279, "c": 8.968}, "sites": [["Pt", "6c", 0.1662, 0.8338, 0], ["Te", "2b", "1/3", "2/3", 0.2928], ["O", "2a", 0, 0, 0.1033], ["O", "2b", "1/3", "2/3", 0.896], ["O", "6c", 0.144, 0.856, 0.3797], ["O", "6c", 0.4748, 0.5252, 0.1276]], "relaxed_in": "r²SCAN", "starting_structure": "a calculated one from the Alexandria database"}, "values": {"refractive_index_at_long_wavelengths": 2.71, "electronic_permittivity": 7.32, "refractive_index_at_589_nm": 3.0, "refractive_index_at_589_nm_by_polarisation": {"across c": 3.13, "along c": 2.7}, "birefringence_at_long_wavelengths": 0.277, "birefringence_at_589_nm": 0.429, "abbe_number": null, "onset_of_direct_absorption_at_1_per_μm_eV": 1.59, "onset_above_band_gap_eV": 0.26, "onset_of_direct_absorption_at_10_per_μm_eV": 2.37, "direct_absorption_at_589_nm_per_μm": 2.4, "efficiency_of_an_ideal_solar_cell_0.5_μm_thick_by_direct_absorption_percent": 23.4}, "ground_state": {"method": "r²SCAN", "program": "dft", "energy_above_hull_meV_per_atom": 129, "magnetic_order": "none"}, "notes_on_the_results": {"notes": ["Every transition is moved up by 0.94 eV, which makes the least direct gap 1.57 eV, as in HSE06. The band gap in HSE06 is 1.33 eV, and without phonons nothing is absorbed between the two.", "The transition across r²SCAN's least direct gap, at a point near k = (0.28, 0, 0), is weak: its Kane energy 2|p|²/m is 0.03 eV, as a mean over polarisations (0.03 across c and 0.01 along c). The first transition at that point whose mean Kane energy is 1 eV or more lies 2.55 eV higher.", "The polarisations' onsets lie close together: their spread, from where one reaches 1 per μm to where all do, is 0.03 eV.", "Up to 9 eV, the mean ε₂, smoothed by 0.1 eV, has peaks of 0.92 at 1.8 eV, 3.1 at 2.6 eV and 9.9 at 5.7 eV.", "Light of 589 nm lies above the direct gap, so the index there is the real part of a complex one, which we haven't tested and which can change fast with the wavelength. The mean index rises by 0.2004 from 656 to 486 nm, for an Abbe number of 10.0, which doesn't count, since the crystal absorbs at or near those wavelengths.", "Sunlight (AM1.5G) offers 35.2 mA/cm² above the band gap of 1.33 eV, of which a film 500 nm thick on a mirror, with no reflection at its front, absorbs 24.8 by direct transitions. With only the radiative loss of a perfect absorber with that gap, a film's efficiency would be 23.4%. That is as uncertain as the absorption near the edge.", "The shift exceeds the gap that it corrects, so the strength of the absorption near the edge is uncertain. If p, d or f levels of Pt and Te form a band edge, spin–orbit coupling mixes them, which can brighten a weak or forbidden transition, though not one that parity forbids.", "Spin–orbit coupling, which is left out, widens the band gap by 0.08 eV, but hardly changes the least direct one.", "The remaining notes are on the crystal's structure and ground state.", "In r²SCAN, a gap as narrow as this crystal's is often half the real one, or less."]}, "run_times": {"this_property": ["HSE06 single point with band energies (24 atoms, 75 k-points, bands at 5 k-points): 73 s on 16 vCPUs (AMD EPYC).", "r²SCAN single point with independent-particle optics (24 atoms, 144 k-points, 216 bands, k·p interpolation between the k-points): 1.9 min on 4 vCPUs (AMD EPYC).", "r²SCAN single point with independent-particle optics (24 atoms, 144 k-points, 1 k-point for the optics, 61 empty bands): 64 s on 4 vCPUs (AMD EPYC).", "Together these used 31 vCPU-minutes."]}}